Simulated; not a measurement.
{"formula": "SrSe", "space_group": "Fm-3m", "property": "optical phonons", "units": {"highest phonon at Γ with LO–TO splitting": "cm⁻¹", "LO phonon at Γ": "cm⁻¹", "highest phonon at Γ without LO–TO splitting": "cm⁻¹", "TO phonon at Γ": "cm⁻¹"}, "notes": ["The starting structure is a measured one from the Crystallography Open Database, with 2 atoms in the primitive cell.", "A method without structure_from relaxed the crystal itself. Its time sums all of its runs on this crystal, with any search of magnetic orders. A method with structure_from starts from that ground state, whose runs its time leaves out, and so does one with relaxed_again_from, which then relaxes the crystal by its own method. Runs on elements and free atoms, which many crystals share, are mostly left out too. Machines differ, so like runs' times can differ severalfold. K-points are counted before symmetry."], "caution": "Some of these results are doubtful; see the notes after them.", "calculated": {"learned potentials": [{"method": "PET-MAD, harmonic, on a structure that the potential relaxed and DFT didn't", "program": "the learned potential PET-MAD", "relaxed_again_from": "r²SCAN+rVV10", "calculation": "harmonic phonons in a learned potential", "values": {"highest phonon at Γ without LO–TO splitting": 137, "TO phonon at Γ": 137}, "vCPU_hours": 0.023, "longest_run": "phonopy, phonon spectrum and thermal properties from given force constants (2 atoms): 1 s on 4 vCPUs (Intel Xeon)"}, {"method": "PET-OMAD, harmonic, on a structure that the potential relaxed and DFT didn't", "program": "the learned potential PET-OMAD", "relaxed_again_from": "r²SCAN+rVV10", "calculation": "harmonic phonons in a learned potential", "values": {"highest phonon at Γ without LO–TO splitting": 135, "TO phonon at Γ": 135}, "vCPU_hours": 0.018, "longest_run": "phonopy, phonon spectrum and thermal properties from given force constants (2 atoms): 1 s on 4 vCPUs (Intel Xeon)"}, {"method": "PET-OMat, harmonic, on a structure that the potential relaxed and DFT didn't", "program": "the learned potential PET-OMat", "relaxed_again_from": "r²SCAN+rVV10", "calculation": "harmonic phonons in a learned potential", "values": {"highest phonon at Γ without LO–TO splitting": 127, "TO phonon at Γ": 127}, "vCPU_hours": 0.021, "longest_run": "phonopy, phonon spectrum and thermal properties from given force constants (2 atoms): 2 s on 4 vCPUs (Intel Xeon)"}], "the local density approximation": [{"method": "LDA", "program": "our DFT code", "structure_from": "LDA", "calculation": "the dielectric response", "values": {"highest phonon at Γ with LO–TO splitting": 204, "LO phonon at Γ": 204}, "vCPU_hours": 0.03, "longest_run": "Our DFT code, LDA DFPT Γ-point phonons, permittivity and Born charges with their ground state (2 atoms, 7×7×7 k-mesh, 8×8×8 k-mesh for the field's response in a reduced basis): 27 s on 4 vCPUs (Intel Xeon)"}, {"method": "LDA", "program": "our DFT code", "structure_from": "LDA", "calculation": "lattice dynamics at Γ", "values": {"highest phonon at Γ without LO–TO splitting": 143, "TO phonon at Γ": 143}, "vCPU_hours": 0.0033, "longest_run": "Our DFT code, LDA DFPT Γ-point phonons with their ground state (2 atoms, 7×7×7 k-mesh): 3 s on 4 vCPUs (Intel Xeon)"}], "GGAs": [{"method": "AM05", "program": "VASP 6.6.1", "structure_from": "AM05", "calculation": "lattice dynamics at Γ", "values": {"highest phonon at Γ without LO–TO splitting": 131, "TO phonon at Γ": 131}}, {"method": "BLYP", "program": "our DFT code", "structure_from": "BLYP", "calculation": "the dielectric response", "values": {"highest phonon at Γ with LO–TO splitting": 188, "LO phonon at Γ": 188}, "vCPU_hours": 0.012, "longest_run": "Our DFT code, BLYP DFPT Γ-point phonons, permittivity and Born charges with their ground state (2 atoms, 6×6×6 k-mesh, 6×6×6 k-mesh for the field's response in a reduced basis): 11 s on 4 vCPUs (Intel Xeon)"}, {"method": "BLYP", "program": "our DFT code", "structure_from": "BLYP", "calculation": "lattice dynamics at Γ", "values": {"highest phonon at Γ without LO–TO splitting": 117, "TO phonon at Γ": 117}, "vCPU_hours": 0.0033, "longest_run": "Our DFT code, BLYP DFPT Γ-point phonons with their ground state (2 atoms, 6×6×6 k-mesh): 3 s on 4 vCPUs (Intel Xeon)"}, {"method": "PBE", "program": "our DFT code", "structure_from": "PBE", "calculation": "the dielectric response", "values": {"highest phonon at Γ with LO–TO splitting": 193, "LO phonon at Γ": 193}, "vCPU_hours": 0.011, "longest_run": "Our DFT code, PBE DFPT Γ-point phonons, permittivity and Born charges with their ground state (2 atoms, 6×6×6 k-mesh, 6×6×6 k-mesh for the field's response in a reduced basis): 10 s on 4 vCPUs (Intel Xeon)"}, {"method": "PBE", "program": "our DFT code", "structure_from": "PBE", "calculation": "lattice dynamics at Γ", "values": {"highest phonon at Γ without LO–TO splitting": 127, "TO phonon at Γ": 127}, "vCPU_hours": 0.0033, "longest_run": "Our DFT code, PBE DFPT Γ-point phonons with their ground state (2 atoms, 6×6×6 k-mesh): 3 s on 4 vCPUs (Intel Xeon)"}, {"method": "PBEsol", "program": "our DFT code", "structure_from": "PBEsol", "calculation": "the dielectric response", "values": {"highest phonon at Γ with LO–TO splitting": 199, "LO phonon at Γ": 199}, "vCPU_hours": 0.023, "longest_run": "Our DFT code, PBEsol DFPT Γ-point phonons, permittivity and Born charges with their ground state (2 atoms, 6×6×6 k-mesh, 6×6×6 k-mesh for the field's response in a reduced basis): 21 s on 4 vCPUs (Intel Xeon)"}, {"method": "PBEsol", "program": "our DFT code", "structure_from": "PBEsol", "calculation": "lattice dynamics at Γ", "values": {"highest phonon at Γ without LO–TO splitting": 136, "TO phonon at Γ": 136}, "vCPU_hours": 0.0078, "longest_run": "Our DFT code, PBEsol DFPT Γ-point phonons with their ground state (2 atoms, 6×6×6 k-mesh): 7 s on 4 vCPUs (Intel Xeon)"}, {"method": "revPBE", "program": "our DFT code", "structure_from": "revPBE", "calculation": "the dielectric response", "values": {"highest phonon at Γ with LO–TO splitting": 189, "LO phonon at Γ": 189}, "vCPU_hours": 0.011, "longest_run": "Our DFT code, revPBE DFPT Γ-point phonons, permittivity and Born charges with their ground state (2 atoms, 6×6×6 k-mesh, 6×6×6 k-mesh for the field's response in a reduced basis): 10 s on 4 vCPUs (AMD EPYC)"}, {"method": "revPBE", "program": "our DFT code", "structure_from": "revPBE", "calculation": "lattice dynamics at Γ", "values": {"highest phonon at Γ without LO–TO splitting": 120, "TO phonon at Γ": 120}, "vCPU_hours": 0.0033, "longest_run": "Our DFT code, revPBE DFPT Γ-point phonons with their ground state (2 atoms, 6×6×6 k-mesh): 3 s on 4 vCPUs (AMD EPYC)"}, {"method": "RPBE", "program": "our DFT code", "structure_from": "RPBE", "calculation": "the dielectric response", "values": {"highest phonon at Γ with LO–TO splitting": 188, "LO phonon at Γ": 188}, "vCPU_hours": 0.013, "longest_run": "Our DFT code, RPBE DFPT Γ-point phonons, permittivity and Born charges with their ground state (2 atoms, 6×6×6 k-mesh, 6×6×6 k-mesh for the field's response in a reduced basis): 12 s on 4 vCPUs (Intel Xeon)"}, {"method": "RPBE", "program": "our DFT code", "structure_from": "RPBE", "calculation": "lattice dynamics at Γ", "values": {"highest phonon at Γ without LO–TO splitting": 117, "TO phonon at Γ": 117}, "vCPU_hours": 0.014, "longest_run": "Our DFT code, RPBE DFPT Γ-point phonons with their ground state (2 atoms, 6×6×6 k-mesh): 13 s on 4 vCPUs (Intel Xeon)"}], "GGAs with dispersion forces": [{"method": "BEEF-vdW", "program": "VASP 6.6.1", "structure_from": "BEEF-vdW", "calculation": "lattice dynamics at Γ", "values": {"highest phonon at Γ without LO–TO splitting": 124, "TO phonon at Γ": 124}}, {"method": "optB86b-vdW", "program": "VASP 6.6.1", "structure_from": "optB86b-vdW", "calculation": "lattice dynamics at Γ", "values": {"highest phonon at Γ without LO–TO splitting": 138, "TO phonon at Γ": 138}}, {"method": "optB88-vdW", "program": "VASP 6.6.1", "structure_from": "optB88-vdW", "calculation": "lattice dynamics at Γ", "values": {"highest phonon at Γ without LO–TO splitting": 136, "TO phonon at Γ": 136}}, {"method": "PBE+D3", "program": "our DFT code", "structure_from": "PBE+D3", "calculation": "the dielectric response", "values": {"highest phonon at Γ with LO–TO splitting": 201, "LO phonon at Γ": 201}, "vCPU_hours": 0.011, "longest_run": "Our DFT code, PBE+D3 DFPT Γ-point phonons, permittivity and Born charges with their ground state (2 atoms, 6×6×6 k-mesh, 6×6×6 k-mesh for the field's response in a reduced basis): 10 s on 4 vCPUs (Intel Xeon)"}, {"method": "PBE+D3", "program": "our DFT code", "structure_from": "PBE+D3", "calculation": "lattice dynamics at Γ", "values": {"highest phonon at Γ without LO–TO splitting": 138, "TO phonon at Γ": 138}, "vCPU_hours": 0.0033, "longest_run": "Our DFT code, PBE+D3 DFPT Γ-point phonons with their ground state (2 atoms, 6×6×6 k-mesh): 3 s on 4 vCPUs (Intel Xeon)"}, {"method": "rev-vdW-DF2", "program": "VASP 6.6.1", "structure_from": "rev-vdW-DF2", "calculation": "lattice dynamics at Γ", "values": {"highest phonon at Γ without LO–TO splitting": 137, "TO phonon at Γ": 137}}, {"method": "revPBE+D3", "program": "our DFT code", "structure_from": "revPBE+D3", "calculation": "the dielectric response", "values": {"highest phonon at Γ with LO–TO splitting": 205, "LO phonon at Γ": 205}, "vCPU_hours": 0.046, "longest_run": "Our DFT code, revPBE+D3 DFPT Γ-point phonons, permittivity and Born charges with their ground state (2 atoms, 6×6×6 k-mesh, 6×6×6 k-mesh for the field's response in a reduced basis): 41 s on 4 vCPUs (Intel Xeon)"}, {"method": "revPBE+D3", "program": "our DFT code", "structure_from": "revPBE+D3", "calculation": "lattice dynamics at Γ", "values": {"highest phonon at Γ without LO–TO splitting": 141, "TO phonon at Γ": 141}, "vCPU_hours": 0.0033, "longest_run": "Our DFT code, revPBE+D3 DFPT Γ-point phonons with their ground state (2 atoms, 6×6×6 k-mesh): 3 s on 4 vCPUs (Intel Xeon)"}, {"method": "rVV10", "program": "VASP 6.6.1", "structure_from": "rVV10", "calculation": "lattice dynamics at Γ", "values": {"highest phonon at Γ without LO–TO splitting": 133, "TO phonon at Γ": 133}}, {"method": "vdW-DF-cx", "program": "VASP 6.6.1", "structure_from": "vdW-DF-cx", "calculation": "lattice dynamics at Γ", "values": {"highest phonon at Γ without LO–TO splitting": 139, "TO phonon at Γ": 139}}, {"method": "vdW-DF2", "program": "VASP 6.6.1", "structure_from": "vdW-DF2", "calculation": "lattice dynamics at Γ", "values": {"highest phonon at Γ without LO–TO splitting": 124, "TO phonon at Γ": 124}}, {"method": "vdW-DF3-opt2", "program": "VASP 6.6.1", "structure_from": "vdW-DF3-opt2", "calculation": "lattice dynamics at Γ", "values": {"highest phonon at Γ without LO–TO splitting": 138, "TO phonon at Γ": 138}}], "meta-GGAs": [{"method": "LAK", "program": "VASP 6.6.1", "structure_from": "LAK", "calculation": "lattice dynamics at Γ", "values": {"highest phonon at Γ without LO–TO splitting": 138, "TO phonon at Γ": 138}}, {"method": "MS2", "program": "VASP 6.6.1", "structure_from": "MS2", "calculation": "lattice dynamics at Γ", "values": {"highest phonon at Γ without LO–TO splitting": 139, "TO phonon at Γ": 139}}, {"method": "OFR2", "program": "VASP 6.6.1", "structure_from": "OFR2", "calculation": "lattice dynamics at Γ", "values": {"highest phonon at Γ without LO–TO splitting": 139, "TO phonon at Γ": 139}}, {"method": "revTPSS", "program": "VASP 6.6.1", "structure_from": "revTPSS", "calculation": "lattice dynamics at Γ", "values": {"highest phonon at Γ without LO–TO splitting": 135, "TO phonon at Γ": 135}}, {"method": "r²SCAN", "program": "our DFT code", "structure_from": "r²SCAN", "calculation": "the dielectric response", "values": {"highest phonon at Γ with LO–TO splitting": 202, "LO phonon at Γ": 202}, "vCPU_hours": 0.019, "longest_run": "Our DFT code, r²SCAN DFPT Γ-point phonons, permittivity and Born charges with their ground state (2 atoms, 5×5×5 k-mesh, 6×6×6 k-mesh for the field's response in a reduced basis): 17 s on 4 vCPUs (AMD EPYC)"}, {"method": "r²SCAN", "program": "our DFT code", "structure_from": "r²SCAN", "calculation": "lattice dynamics at Γ", "values": {"highest phonon at Γ without LO–TO splitting": 135, "TO phonon at Γ": 135}, "vCPU_hours": 0.014, "longest_run": "Our DFT code, r²SCAN DFPT Γ-point phonons with their ground state (2 atoms, 5×5×5 k-mesh): 13 s on 4 vCPUs (Intel Xeon)"}, {"method": "r²SCAN+D3", "program": "our DFT code", "structure_from": "r²SCAN+D3", "calculation": "the dielectric response", "values": {"highest phonon at Γ with LO–TO splitting": 206, "LO phonon at Γ": 206}, "vCPU_hours": 0.024, "longest_run": "Our DFT code, r²SCAN+D3 DFPT Γ-point phonons, permittivity and Born charges with their ground state (2 atoms, 5×5×5 k-mesh, 6×6×6 k-mesh for the field's response in a reduced basis): 22 s on 4 vCPUs (Intel Xeon)"}, {"method": "r²SCAN+D3", "program": "our DFT code", "structure_from": "r²SCAN+D3", "calculation": "lattice dynamics at Γ", "values": {"highest phonon at Γ without LO–TO splitting": 140, "TO phonon at Γ": 140}, "vCPU_hours": 0.0056, "longest_run": "Our DFT code, r²SCAN+D3 DFPT Γ-point phonons with their ground state (2 atoms, 5×5×5 k-mesh): 5 s on 4 vCPUs (Intel Xeon)"}, {"method": "r²SCAN+D4", "program": "our DFT code", "structure_from": "r²SCAN+D4", "calculation": "the dielectric response", "values": {"highest phonon at Γ with LO–TO splitting": 204, "LO phonon at Γ": 204}, "vCPU_hours": 0.03, "longest_run": "Our DFT code, r²SCAN DFPT permittivity and Born charges with their ground state (2 atoms, 5×5×5 k-mesh, 6×6×6 k-mesh for the field's response in a reduced basis): 17 s on 4 vCPUs (Intel Xeon)"}, {"method": "r²SCAN+D4", "program": "our DFT code", "structure_from": "r²SCAN+D4", "calculation": "lattice dynamics at Γ", "values": {"highest phonon at Γ without LO–TO splitting": 138, "TO phonon at Γ": 138}, "vCPU_hours": 0.011, "longest_run": "Our DFT code, r²SCAN+D4 finite-difference Γ-point phonons with their ground state (2 atoms, 5×5×5 k-mesh): 10 s on 4 vCPUs (Intel Xeon)"}, {"method": "r²SCAN+rVV10", "program": "our DFT code", "structure_from": "r²SCAN+rVV10", "calculation": "the dielectric response", "values": {"highest phonon at Γ with LO–TO splitting": 206, "LO phonon at Γ": 206}, "vCPU_hours": 0.033, "longest_run": "Our DFT code, r²SCAN DFPT permittivity and Born charges with their ground state (2 atoms, 5×5×5 k-mesh, 6×6×6 k-mesh for the field's response in a reduced basis): 19 s on 4 vCPUs (Intel Xeon)"}, {"method": "r²SCAN+rVV10", "program": "VASP 6.6.1", "structure_from": "r²SCAN+rVV10", "calculation": "the dielectric response", "notes": ["VASP calculated the response to a field from finite fields, and the vibrations at Γ from displacements in r²SCAN+rVV10, for the crystal as our DFT code relaxed it."], "values": {"highest phonon at Γ with LO–TO splitting": 206, "LO phonon at Γ": 206}}, {"method": "r²SCAN+rVV10", "program": "our DFT code", "structure_from": "r²SCAN+rVV10", "calculation": "lattice dynamics at Γ", "values": {"highest phonon at Γ without LO–TO splitting": 140, "TO phonon at Γ": 140}, "vCPU_hours": 0.012, "longest_run": "Our DFT code, r²SCAN+rVV10 finite-difference Γ-point phonons with their ground state (2 atoms, 5×5×5 k-mesh): 11 s on 4 vCPUs (Intel Xeon)"}, {"method": "r²SCAN-L", "program": "VASP 6.6.1", "structure_from": "r²SCAN-L", "calculation": "lattice dynamics at Γ", "values": {"highest phonon at Γ without LO–TO splitting": 136, "TO phonon at Γ": 136}}, {"method": "SCAN", "program": "VASP 6.6.1", "structure_from": "SCAN", "calculation": "lattice dynamics at Γ", "values": {"highest phonon at Γ without LO–TO splitting": 141, "TO phonon at Γ": 141}}], "hybrid functionals": [{"method": "B3LYP", "program": "our DFT code", "structure_from": "B3LYP", "calculation": "the dielectric response", "caution": "Some of these results are doubtful; see the notes after them.", "values": {"highest phonon at Γ with LO–TO splitting": 196, "LO phonon at Γ": 196}, "vCPU_hours": 0.31, "longest_run": "Our DFT code, r²SCAN DFPT permittivity and Born charges with their ground state (2 atoms, 5×5×5 k-mesh, 6×6×6 k-mesh for the field's response in a reduced basis): 52 s on 4 vCPUs (Intel Xeon)", "notes_on_the_results": {"notes": ["The field's k-mesh was a little too coarse. So the response is corrected by two thirds of the change that r²SCAN shows from that mesh to a converged one, since HSE06's electronic permittivity changed by about that share in our tests."]}}, {"method": "B3LYP", "program": "our DFT code", "structure_from": "B3LYP", "calculation": "lattice dynamics at Γ", "values": {"highest phonon at Γ without LO–TO splitting": 124, "TO phonon at Γ": 124}, "vCPU_hours": 0.12, "longest_run": "Our DFT code, B3LYP DFPT Γ-point phonons with their ground state (2 atoms, 5×5×5 k-mesh): 26 s on 16 vCPUs (Intel Xeon)"}, {"method": "HSE06", "program": "our DFT code", "structure_from": "HSE06", "calculation": "the dielectric response", "values": {"highest phonon at Γ with LO–TO splitting": 201, "LO phonon at Γ": 201}, "vCPU_hours": 0.36, "longest_run": "Our DFT code, HSE06 DFPT permittivity and Born charges with their ground state (2 atoms, 4×4×4 k-mesh, 4×4×4 k-mesh for the field's response in a reduced basis, 3×3×3 k-mesh for the exact exchange in that response): 65 s on 16 vCPUs (Intel Xeon)"}, {"method": "HSE06", "program": "our DFT code", "structure_from": "HSE06", "calculation": "lattice dynamics at Γ", "values": {"highest phonon at Γ without LO–TO splitting": 132, "TO phonon at Γ": 132}, "vCPU_hours": 0.053, "longest_run": "Our DFT code, HSE06 DFPT Γ-point phonons with their ground state (2 atoms, 5×5×5 k-mesh): 12 s on 16 vCPUs (Intel Xeon)"}, {"method": "HSE06+D3", "program": "our DFT code", "structure_from": "HSE06+D3", "calculation": "the dielectric response", "values": {"highest phonon at Γ with LO–TO splitting": 213, "LO phonon at Γ": 213}, "vCPU_hours": 0.68, "longest_run": "Our DFT code, HSE06 DFPT permittivity and Born charges with their ground state (2 atoms, 4×4×4 k-mesh, 6×6×6 k-mesh for the field's response in a reduced basis, 3×3×3 k-mesh for the exact exchange in that response): 1.9 min on 16 vCPUs (Intel Xeon)"}, {"method": "HSE06+D3", "program": "our DFT code", "structure_from": "HSE06+D3", "calculation": "lattice dynamics at Γ", "values": {"highest phonon at Γ without LO–TO splitting": 149, "TO phonon at Γ": 149}, "vCPU_hours": 0.16, "longest_run": "Our DFT code, HSE06+D3 DFPT Γ-point phonons with their ground state (2 atoms, 6×6×6 k-mesh): 37 s on 16 vCPUs (Intel Xeon)"}, {"method": "HSEsol", "program": "our DFT code", "structure_from": "HSEsol", "calculation": "the dielectric response", "values": {"highest phonon at Γ with LO–TO splitting": 206, "LO phonon at Γ": 206}, "vCPU_hours": 0.28, "longest_run": "Our DFT code, HSEsol DFPT permittivity and Born charges with their ground state (2 atoms, 4×4×4 k-mesh, 6×6×6 k-mesh for the field's response in a reduced basis, 3×3×3 k-mesh for the exact exchange in that response): 29 s on 16 vCPUs (Intel Xeon)"}, {"method": "HSEsol", "program": "our DFT code", "structure_from": "HSEsol", "calculation": "lattice dynamics at Γ", "values": {"highest phonon at Γ without LO–TO splitting": 140, "TO phonon at Γ": 140}, "vCPU_hours": 0.12, "longest_run": "Our DFT code, HSEsol DFPT Γ-point phonons with their ground state (2 atoms, 6×6×6 k-mesh): 26 s on 16 vCPUs (Intel Xeon)"}, {"method": "PBE0", "program": "our DFT code", "structure_from": "PBE0", "calculation": "the dielectric response", "caution": "Some of these results are doubtful; see the notes after them.", "values": {"highest phonon at Γ with LO–TO splitting": 202, "LO phonon at Γ": 202}, "vCPU_hours": 0.39, "longest_run": "Our DFT code, PBE0 DFPT permittivity and Born charges with their ground state (2 atoms, 6×6×6 k-mesh): 37 s on 16 vCPUs (Intel Xeon)", "notes_on_the_results": {"notes": ["The field's k-mesh was a little too coarse. So the response is corrected by two thirds of the change that r²SCAN shows from that mesh to a converged one, since HSE06's electronic permittivity changed by about that share in our tests."]}}, {"method": "PBE0", "program": "our DFT code", "structure_from": "PBE0", "calculation": "lattice dynamics at Γ", "values": {"highest phonon at Γ without LO–TO splitting": 134, "TO phonon at Γ": 134}, "vCPU_hours": 0.089, "longest_run": "Our DFT code, PBE0 DFPT Γ-point phonons with their ground state (2 atoms, 5×5×5 k-mesh): 20 s on 16 vCPUs (Intel Xeon)"}, {"method": "r²SCAN0", "program": "our DFT code", "structure_from": "r²SCAN0", "calculation": "the dielectric response", "values": {"highest phonon at Γ with LO–TO splitting": 207, "LO phonon at Γ": 207}, "vCPU_hours": 0.55, "longest_run": "Our DFT code, r²SCAN0 DFPT Γ-point phonons with their ground state (2 atoms, 5×5×5 k-mesh): 75 s on 16 vCPUs (Intel Xeon)"}, {"method": "r²SCAN0", "program": "our DFT code", "structure_from": "r²SCAN0", "calculation": "lattice dynamics at Γ", "values": {"highest phonon at Γ without LO–TO splitting": 139, "TO phonon at Γ": 139}, "vCPU_hours": 0.33, "longest_run": "Our DFT code, r²SCAN0 DFPT Γ-point phonons with their ground state (2 atoms, 5×5×5 k-mesh): 75 s on 16 vCPUs (Intel Xeon)"}, {"method": "r²SCANh", "program": "our DFT code", "structure_from": "r²SCANh", "calculation": "the dielectric response", "caution": "Some of these results are doubtful; see the notes after them.", "values": {"highest phonon at Γ with LO–TO splitting": 204, "LO phonon at Γ": 204}, "vCPU_hours": 0.83, "longest_run": "Our DFT code, r²SCANh DFPT Γ-point phonons with their ground state (2 atoms, 5×5×5 k-mesh): 2.0 min on 16 vCPUs (Intel Xeon)", "notes_on_the_results": {"notes": ["The field's k-mesh was a little too coarse. So the response is corrected by two thirds of the change that r²SCAN shows from that mesh to a converged one, since HSE06's electronic permittivity changed by about that share in our tests."]}}, {"method": "r²SCANh", "program": "our DFT code", "structure_from": "r²SCANh", "calculation": "lattice dynamics at Γ", "values": {"highest phonon at Γ without LO–TO splitting": 137, "TO phonon at Γ": 137}, "vCPU_hours": 0.55, "longest_run": "Our DFT code, r²SCANh DFPT Γ-point phonons with their ground state (2 atoms, 5×5×5 k-mesh): 2.0 min on 16 vCPUs (Intel Xeon)"}]}, "notes_on_the_results": {"notes_on_several_methods": [{"methods": ["LDA in our DFT code, on the structure from LDA", "BLYP in our DFT code, on the structure from BLYP", "PBE in our DFT code, on the structure from PBE", "PBEsol in our DFT code, on the structure from PBEsol", "revPBE in our DFT code, on the structure from revPBE", "RPBE in our DFT code, on the structure from RPBE", "PBE+D3 in our DFT code, on the structure from PBE+D3", "revPBE+D3 in our DFT code, on the structure from revPBE+D3", "r²SCAN in our DFT code, on the structure from r²SCAN", "r²SCAN+D3 in our DFT code, on the structure from r²SCAN+D3"], "note": "The k-mesh may be coarse for the vibrations. It wasn't refined further, since a small error in their forces would change the static permittivity by under 4%."}]}}